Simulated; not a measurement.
{"material": "amorphous Ti₀.₉Sm₀.₁O₁.₁₉N₀.₅₁ on monolayer MoS₂", "family": "amorphous insulators on monolayer channels", "design": {"channel": "MoS2", "host": "Ti", "guest": "Sm", "share": 0.1, "nitrogen": 0.3}, "what": "one periodic stack of amorphous Ti₀.₉Sm₀.₁O₁.₁₉N₀.₅₁ and monolayer MoS₂, with two interfaces", "formula": "Mo12Sm4Ti37H8N22O51S24", "method": "A stack is periodic, with one perfect trigonal prismatic sheet of 12 formula units between the two faces of a film of the insulator. The film was melted and quenched alone by the learned potential PET-MAD, with every mass set to 25 u, and four hydrogens on each face, which extra anions balance (two H₂O in an oxide). Restraints kept it within 21 Å, the anions apart, and each hydrogen on an anion near its face. That potential, with D3's dispersion, laid the sheet on the film and set the stack's height. Then r²SCAN+rVV10 relaxed its atoms for up to about eight steps at Γ, and r²SCAN at one other k-point lined up the sheet and the film's middle by the potentials at their atoms. The insulator's edges are medians over 6 cells of the glass alone, which PET-MAD quenched and r²SCAN relaxed. They are from PBE0 with 1/ε∞ of exact exchange, in one snapshot of PET-MAD's zero-point and 300 K vibrations. The sheet is cut from the 2H crystal, as r²SCAN+rVV10 relaxes that. Its edges are the free sheet's in HSE06, each moved as spin–orbit coupling moves r²SCAN's. The code is our DFT code, but for the crystal, the spin–orbit shifts and the glass's ε∞, which are VASP's.", "check_against_measurements": {"summary": "This method failed its check, against 20 barriers for holes by photoemission on MoS₂ and WS₂ of one or more layers. A change of insulator was 1.31 eV off (root mean square), where 0.5 was allowed and predicting no change gives 1.28. The values were 1.0 eV off, and the worst, one each of TiO₂ and ZnO, 2.5 eV. Three changes of channel on silica were 0.95 eV off, against 0.57. Six conduction edges by internal photoemission were from 0.4 eV too low to 1.4 eV too high. These figures are from before hydrogen was tethered to the anions in the melt. The channel's gap, which the barrier for electrons subtracts, is unchecked, as are the density, the permittivity and the bonds.", "properties": {}}, "known_limit": "Where our DFT code holds a lanthanide's 4f shell in the core, it uses pslibrary's PAW files with an added f projector. That projector was set by agreement with VASP, so a repeat in VASP isn't wholly independent.", "caveats": ["The barriers rest on the dipoles of the film's faces, which the potential and the assumed amount of hydrogen set, and the standard errors leave that out. The potential feels no long-range field, and nothing keeps a film unpolarised. So a stack's barriers are for the film's middle, between faces whose own can differ by 2 eV. An insulator that is grown on a sheet may meet it quite differently, and its screening of the sheet's gap isn't included.", "A stack has a gap if r²SCAN gives it over 0.3 eV at its one k-point. The others are averaged in, and the mean is unsound if they are the majority.", "The learned potential treated Sm as Y. DFT has Sm with its 4f shell in the core, so the edges leave out any 4f levels.", "By our own rule, a cell is partly crystallised if its cations' strongest Bragg peak is over half a perfect crystal's. Glassy ones have 0.15 to 0.4 of it, and some lie between.", "The hybrid's gaps of these glasses can miss those of real films by about 2 eV either way. Silica's is 9.9 eV against a measured 8.9 (Afanas'ev and Stesmans, 2000).", "The quick quench leaves defects in some films, such as molecules of water, or silicon with under four anions."], "against_photoemission": "This very pair wasn't compared. In the check's TiO₂ on monolayer MoS₂, the barrier for holes is within 0.1 eV of one group's measured value. In the check's TiO₂ on multilayer MoS₂, the barrier for holes is 2.49 eV above one group's measured value. Those two groups' measurements conflict by about 2.5 eV, once the calculated change with thickness is allowed for. Nitrogen moves the valence edge, and this design may miss by another amount.", "this_stack": {"electron_barrier_ev": 0.508, "hole_barrier_ev": 0.644, "r2scan_gap_at_one_k_point_ev": 1.993}, "mean_of_all_stacks": {"electron_barrier_ev": 0.571, "hole_barrier_ev": 0.584, "percent_with_a_gap": 93.75}, "partly_crystallised": false, "strongest_bragg_peak_of_the_cations": 0.3, "closest_pair_across_without_hydrogen": {"atoms": "S–O", "angstrom": 2.77}, "hydrogens_on_no_anion": 0, "oxygens_with_two_or_more_hydrogens": 0, "quench_ps": 14.7, "structure_from_learned_potential": {"lattice_angstrom": [[11.0, 0.0, 0.0], [-5.5, 9.526, 0.0], [0.0, 0.0, 22.112]], "sites_fractional": [["Mo", 0.1682, 0.6652, 0.0631], ["S", 0.8366, 0.3354, 0.9964], ["S", 0.8362, 0.3319, 0.1348], ["Mo", 0.3357, 0.9986, 0.0633], ["S", 0.0011, 0.6645, 0.9936], ["S", 0.004, 0.6668, 0.1346], ["Mo", 0.1691, 0.1645, 0.0632], ["S", 0.8339, 0.8283, 0.9942], ["S", 0.8359, 0.8315, 0.1345], ["Mo", 0.3358, 0.4984, 0.0633], ["S", 0.0016, 0.1647, 0.9931], ["S", 0.0018, 0.164, 0.1337], ["Mo", 0.5004, 0.8288, 0.0634], ["S", 0.1687, 0.4982, 0.9931], ["S", 0.1698, 0.4997, 0.1338], ["Mo", 0.5033, 0.3322, 0.0645], ["S", 0.1688, 0.9979, 0.993], ["S", 0.1696, 0.9988, 0.1336], ["Mo", 0.668, 0.6633, 0.0648], ["S", 0.3367, 0.3315, 0.9933], ["S", 0.3356, 0.3325, 0.1329], ["Mo", 0.835, 0.9959, 0.0633], ["S", 0.5029, 0.6636, 0.9932], ["S", 0.5005, 0.6638, 0.1344], ["Mo", 0.6681, 0.1639, 0.0646], ["S", 0.335, 0.8315, 0.9928], ["S", 0.3347, 0.8316, 0.1335], ["Mo", 0.836, 0.5008, 0.0653], ["S", 0.5039, 0.167, 0.9946], ["S", 0.5016, 0.164, 0.1348], ["Mo", 0.0022, 0.831, 0.0638], ["S", 0.6696, 0.4988, 0.9944], ["S", 0.6686, 0.4984, 0.1356], ["Mo", 0.0035, 0.3322, 0.0642], ["S", 0.667, 0.9956, 0.9939], ["S", 0.6674, 0.9942, 0.1329], ["O", 0.6458, 0.2437, 0.4722], ["Ti", 0.5634, 0.779, 0.3669], ["O", 0.6515, 0.1665, 0.5747], ["Ti", 0.643, 0.1173, 0.322], ["O", 0.7284, 0.0242, 0.5125], ["O", 0.9647, 0.0934, 0.5728], ["O", 0.3616, 0.6485, 0.6409], ["O", 0.2855, 0.0307, 0.4206], ["O", 0.4971, 0.7865, 0.455], ["N", 0.566, 0.5834, 0.6489], ["O", 0.9508, 0.1133, 0.3197], ["Ti", 0.3504, 0.2964, 0.5715], ["Ti", 0.4803, 0.6569, 0.7967], ["N", 0.0438, 0.7797, 0.7363], ["N", 0.1614, 0.7948, 0.8589], ["O", 0.9502, 0.1834, 0.4391], ["Ti", 0.6901, 0.5368, 0.6872], ["O", 0.3482, 0.8838, 0.753], ["Ti", 0.3312, 0.4777, 0.67], ["N", 0.0702, 0.5776, 0.5732], ["N", 0.7662, 0.5927, 0.39], ["Ti", 0.1534, 0.0487, 0.4569], ["O", 0.5249, 0.4042, 0.2834], ["N", 0.7693, 0.5057, 0.5248], ["O", 0.089, 0.5423, 0.8029], ["Ti", 0.6837, 0.6162, 0.5666], ["Ti", 0.3392, 0.8536, 0.8401], ["N", 0.2682, 0.1178, 0.7468], ["O", 0.8996, 0.9176, 0.8664], ["O", 0.6471, 0.0195, 0.7913], ["Ti", 0.1136, 0.3096, 0.5145], ["N", 0.8478, 0.2263, 0.6567], ["Ti", 0.8583, 0.0277, 0.3894], ["O", 0.1008, 0.235, 0.7993], ["O", 0.456, 0.0437, 0.33], ["O", 0.6065, 0.1963, 0.7432], ["O", 0.6466, 0.3431, 0.8536], ["Sm", 0.3837, 0.8987, 0.4247], ["O", 0.7501, 0.6948, 0.7462], ["O", 0.9404, 0.0069, 0.7403], ["Ti", 0.5328, 0.9803, 0.7224], ["O", 0.8957, 0.4133, 0.4402], ["O", 0.1561, 0.4381, 0.3392], ["O", 0.9898, 0.9476, 0.4115], ["N", 0.9335, 0.3048, 0.5431], ["Ti", 0.2719, 0.5755, 0.3958], ["N", 0.5746, 0.9545, 0.6399], ["N", 0.4537, 0.0486, 0.8651], ["O", 0.2326, 0.2239, 0.5021], ["O", 0.2187, 0.6786, 0.4437], ["N", 0.2389, 0.4593, 0.4662], ["Ti", 0.5746, 0.7676, 0.6498], ["O", 0.551, 0.7945, 0.7321], ["Ti", 0.0251, 0.3812, 0.6248], ["Ti", 0.5949, 0.5426, 0.3487], ["O", 0.0952, 0.9568, 0.5283], ["Ti", 0.6762, 0.5028, 0.816], ["O", 0.5686, 0.5781, 0.8403], ["Ti", 0.8164, 0.2255, 0.4805], ["Ti", 0.9568, 0.5497, 0.5026], ["O", 0.6552, 0.3812, 0.6374], ["N", 0.214, 0.3964, 0.5838], ["O", 0.7079, 0.1206, 0.2463], ["Ti", 0.6303, 0.1709, 0.8337], ["O", 0.4126, 0.7322, 0.8486], ["Ti", 0.7772, 0.0817, 0.6037], ["Ti", 0.1202, 0.1543, 0.7227], ["Ti", 0.0264, 0.6671, 0.8102], ["O", 0.7359, 0.8294, 0.4185], ["N", 0.5169, 0.3636, 0.4032], ["O", 0.7719, 0.1686, 0.8843], ["O", 0.8554, 0.6434, 0.8531], ["N", 0.8031, 0.7818, 0.5222], ["O", 0.6313, 0.7111, 0.3098], ["Ti", 0.2136, 0.9322, 0.7036], ["N", 0.4587, 0.5671, 0.3951], ["N", 0.8607, 0.6878, 0.6349], ["O", 0.5437, 0.4084, 0.7477], ["O", 0.888, 0.2857, 0.7768], ["Ti", 0.1249, 0.2625, 0.3347], ["Ti", 0.4674, 0.0229, 0.5903], ["O", 0.8011, 0.4902, 0.7521], ["Ti", 0.4414, 0.2307, 0.7118], ["Ti", 0.7134, 0.3994, 0.4136], ["O", 0.7082, 0.2992, 0.3471], ["O", 0.0791, 0.9851, 0.6574], ["O", 0.4153, 0.0617, 0.6692], ["Ti", 0.0288, 0.6607, 0.6408], ["O", 0.3898, 0.8963, 0.5314], ["O", 0.004, 0.7174, 0.4667], ["O", 0.5521, 0.7164, 0.5577], ["Sm", 0.3855, 0.1953, 0.3384], ["Ti", 0.3956, 0.4075, 0.4477], ["O", 0.9914, 0.4933, 0.6832], ["N", 0.1234, 0.3303, 0.6906], ["O", 0.1993, 0.8237, 0.6363], ["Ti", 0.9053, 0.8259, 0.7089], ["Ti", 0.1262, 0.4069, 0.7694], ["N", 0.2233, 0.2235, 0.2689], ["Ti", 0.8677, 0.7508, 0.4414], ["Ti", 0.6258, 0.3222, 0.5512], ["Sm", 0.3074, 0.6501, 0.5397], ["N", 0.5006, 0.438, 0.5307], ["Ti", 0.6595, 0.8399, 0.4976], ["Ti", 0.8122, 0.3335, 0.7196], ["O", 0.2268, 0.2317, 0.3918], ["N", 0.3262, 0.5126, 0.7558], ["O", 0.4246, 0.1753, 0.5642], ["Sm", 0.8693, 0.0739, 0.8213], ["Ti", 0.9575, 0.9301, 0.5832], ["O", 0.3877, 0.7518, 0.3494], ["O", 0.7769, 0.8925, 0.635], ["N", 0.6776, 0.0019, 0.3728], ["O", 0.35, 0.3, 0.6574], ["H", 0.5536, 0.4318, 0.2421], ["H", 0.2893, 0.3035, 0.2413], ["H", 0.7925, 0.1156, 0.2416], ["H", 0.1548, 0.1445, 0.2413], ["H", 0.3971, 0.0912, 0.8818], ["H", 0.8614, 0.7356, 0.8612], ["H", 0.9924, 0.942, 0.8799], ["H", 0.8198, 0.2486, 0.9111]]}, "structure_after_r2scan": {"lattice_angstrom": [[11.0, 0.0, 0.0], [-5.5, 9.526, 0.0], [0.0, 0.0, 22.112]], "sites_fractional": [["Mo", 0.1172, 0.6659, 0.0662], ["S", 0.7848, 0.3349, 0.9971], ["S", 0.7844, 0.3325, 0.1372], ["Mo", 0.2847, 0.9995, 0.0665], ["S", 0.951, 0.6668, 0.9955], ["S", 0.9518, 0.667, 0.1373], ["Mo", 0.1188, 0.166, 0.0662], ["S", 0.7831, 0.8316, 0.9958], ["S", 0.784, 0.8329, 0.1374], ["Mo", 0.2844, 0.5, 0.0654], ["S", 0.9521, 0.1654, 0.9961], ["S", 0.9515, 0.1654, 0.1368], ["Mo", 0.4502, 0.8312, 0.0657], ["S", 0.1169, 0.4993, 0.9951], ["S", 0.1183, 0.4997, 0.1368], ["Mo", 0.4519, 0.3332, 0.0662], ["S", 0.1182, 0.999, 0.9956], ["S", 0.118, 0.9993, 0.1371], ["Mo", 0.6174, 0.6663, 0.0667], ["S", 0.2854, 0.3327, 0.995], ["S", 0.2859, 0.3349, 0.1355], ["Mo", 0.7834, 0.9983, 0.0663], ["S", 0.4519, 0.6655, 0.9949], ["S", 0.4499, 0.6654, 0.1369], ["Mo", 0.6174, 0.1652, 0.0664], ["S", 0.2842, 0.8325, 0.9957], ["S", 0.2843, 0.8321, 0.1368], ["Mo", 0.7854, 0.5008, 0.0668], ["S", 0.4511, 0.1667, 0.9961], ["S", 0.4513, 0.1661, 0.1375], ["Mo", 0.9507, 0.8328, 0.0664], ["S", 0.6188, 0.5004, 0.9958], ["S", 0.6179, 0.5, 0.137], ["Mo", 0.9515, 0.3329, 0.0666], ["S", 0.6165, 0.9977, 0.9955], ["S", 0.6146, 0.9962, 0.1357], ["O", 0.6622, 0.2429, 0.4704], ["Ti", 0.57, 0.7654, 0.3653], ["O", 0.6734, 0.1698, 0.5724], ["Ti", 0.6583, 0.1123, 0.3187], ["O", 0.7436, 0.0215, 0.5091], ["O", 0.9812, 0.0909, 0.5703], ["O", 0.3823, 0.6509, 0.6438], ["O", 0.2947, 0.0277, 0.4171], ["O", 0.5041, 0.7697, 0.4564], ["N", 0.579, 0.5806, 0.6498], ["O", 0.9546, 0.1074, 0.321], ["Ti", 0.3698, 0.2992, 0.5721], ["Ti", 0.4961, 0.6626, 0.7978], ["N", 0.0567, 0.7772, 0.7316], ["N", 0.1724, 0.8012, 0.8536], ["O", 0.9639, 0.1854, 0.4351], ["Ti", 0.7072, 0.5355, 0.686], ["O", 0.3647, 0.8828, 0.7506], ["Ti", 0.3527, 0.4821, 0.6712], ["N", 0.0801, 0.5735, 0.5711], ["N", 0.7795, 0.5882, 0.3876], ["Ti", 0.1665, 0.047, 0.456], ["O", 0.5396, 0.4033, 0.2798], ["N", 0.7852, 0.5088, 0.5206], ["O", 0.1073, 0.5472, 0.7999], ["Ti", 0.7032, 0.6154, 0.5653], ["Ti", 0.3513, 0.8559, 0.8367], ["N", 0.2831, 0.1142, 0.7472], ["O", 0.9266, 0.91, 0.8678], ["O", 0.6633, 0.0225, 0.7922], ["Ti", 0.1306, 0.3056, 0.5163], ["N", 0.8677, 0.2244, 0.6575], ["Ti", 0.8619, 0.0213, 0.3903], ["O", 0.1219, 0.2364, 0.7989], ["O", 0.4711, 0.0396, 0.3228], ["O", 0.6247, 0.1977, 0.7423], ["O", 0.6577, 0.3424, 0.8526], ["Sm", 0.4094, 0.9058, 0.4218], ["O", 0.7672, 0.6951, 0.7437], ["O", 0.9598, 0.0093, 0.7392], ["Ti", 0.5519, 0.9831, 0.7219], ["O", 0.9122, 0.4143, 0.4409], ["O", 0.1554, 0.4352, 0.3429], ["O", 0.0, 0.9488, 0.4124], ["N", 0.9484, 0.2958, 0.5443], ["Ti", 0.2803, 0.5731, 0.3973], ["N", 0.5963, 0.9569, 0.6393], ["N", 0.4674, 0.0471, 0.8656], ["O", 0.2506, 0.2219, 0.504], ["O", 0.2305, 0.6781, 0.4435], ["N", 0.2525, 0.4549, 0.4659], ["Ti", 0.5968, 0.7697, 0.6513], ["O", 0.5702, 0.7988, 0.7332], ["Ti", 0.0413, 0.3818, 0.6251], ["Ti", 0.608, 0.5377, 0.346], ["O", 0.1143, 0.9547, 0.528], ["Ti", 0.6896, 0.5035, 0.815], ["O", 0.5877, 0.5848, 0.8392], ["Ti", 0.8319, 0.2249, 0.4808], ["Ti", 0.9747, 0.5575, 0.4988], ["O", 0.6736, 0.3884, 0.6318], ["N", 0.2297, 0.3954, 0.5846], ["O", 0.7375, 0.114, 0.246], ["Ti", 0.6437, 0.1716, 0.8341], ["O", 0.4239, 0.7352, 0.8492], ["Ti", 0.7967, 0.0864, 0.6021], ["Ti", 0.1405, 0.1567, 0.722], ["Ti", 0.0393, 0.667, 0.8065], ["O", 0.7442, 0.8221, 0.4169], ["N", 0.5311, 0.358, 0.4008], ["O", 0.785, 0.1739, 0.8867], ["O", 0.8701, 0.6409, 0.8507], ["N", 0.8179, 0.7806, 0.5202], ["O", 0.6422, 0.7049, 0.3073], ["Ti", 0.2281, 0.9263, 0.7014], ["N", 0.4699, 0.5594, 0.3927], ["N", 0.8758, 0.6857, 0.632], ["O", 0.5601, 0.4083, 0.7462], ["O", 0.9083, 0.2878, 0.778], ["Ti", 0.1228, 0.2607, 0.3435], ["Ti", 0.4896, 0.0275, 0.59], ["O", 0.8164, 0.4893, 0.751], ["Ti", 0.455, 0.2279, 0.7122], ["Ti", 0.7277, 0.3947, 0.4104], ["O", 0.7254, 0.2932, 0.3456], ["O", 0.0976, 0.9854, 0.6555], ["O", 0.4337, 0.0621, 0.669], ["Ti", 0.0428, 0.6585, 0.6383], ["O", 0.4137, 0.903, 0.5307], ["O", 0.0221, 0.7233, 0.4619], ["O", 0.5747, 0.7213, 0.5608], ["Sm", 0.3907, 0.1898, 0.3313], ["Ti", 0.4087, 0.4006, 0.445], ["O", 0.0033, 0.4921, 0.6815], ["N", 0.1418, 0.3376, 0.6917], ["O", 0.2173, 0.8197, 0.6349], ["Ti", 0.9186, 0.8287, 0.7058], ["Ti", 0.1467, 0.4091, 0.7704], ["N", 0.2207, 0.2333, 0.2729], ["Ti", 0.8783, 0.7479, 0.4396], ["Ti", 0.6411, 0.3233, 0.5483], ["Sm", 0.3279, 0.6525, 0.5399], ["N", 0.5173, 0.4398, 0.5293], ["Ti", 0.671, 0.8358, 0.4969], ["Ti", 0.8311, 0.3328, 0.721], ["O", 0.2392, 0.2316, 0.3946], ["N", 0.3469, 0.5152, 0.7569], ["O", 0.4451, 0.1784, 0.5647], ["Sm", 0.8888, 0.0719, 0.825], ["Ti", 0.9761, 0.9293, 0.5819], ["O", 0.3984, 0.7448, 0.348], ["O", 0.7993, 0.8881, 0.6369], ["N", 0.678, 0.994, 0.3747], ["O", 0.3598, 0.2948, 0.6584], ["H", 0.5608, 0.4368, 0.2386], ["H", 0.2826, 0.321, 0.2483], ["H", 0.8217, 0.1068, 0.2467], ["H", 0.1465, 0.1631, 0.2441], ["H", 0.415, 0.0933, 0.8836], ["H", 0.8804, 0.7348, 0.8615], ["H", 0.0224, 0.9309, 0.8735], ["H", 0.8334, 0.2608, 0.9092]]}, "definitions": "The barrier for holes is the channel's valence edge less the insulator's, and that for electrons is the insulator's conduction edge less the channel's. By our own rule, the glass's valence edge passes over one filled level for every 20 anions, which in oxides usually puts it 0.2 to 0.7 eV under the highest, and with nitrogen can put it further. Its conduction edge passes over up to as many empty levels that are spread over fewer than ten atoms.", "run_times": ["r²SCAN and HSE06 on the channel in our DFT code, 2 runs (3 to 12 atoms): 8 to 30 s each on 16 vCPUs (AMD EPYC, Intel Xeon).", "melt, quench and vibrations of the glass with PET-MAD, 6 runs (105 atoms): 2,198 to 2,518 s each on 4 vCPUs (AMD EPYC).", "r²SCAN relaxation of the glass in our DFT code, 6 runs (105 atoms): 183 to 1,029 s each on 16 vCPUs (AMD EPYC, Intel Xeon).", "levels of the glass in our DFT code, once with HSE06 and twice with dielectric-dependent PBE0, 6 runs (105 atoms): 328 to 604 s each on 16 vCPUs (AMD EPYC, Intel Xeon).", "melt and quench of the film with PET-MAD, 16 runs (122 atoms): 1,576 to 4,232 s each on 4 vCPUs (AMD EPYC).", "relaxation of the sheet on the film with PET-MAD and D3, 16 runs (158 atoms): 434 to 843 s each on 4 vCPUs (AMD EPYC).", "r²SCAN+rVV10 relaxation of the stack in our DFT code, 16 runs (158 atoms): 72 to 212 s each on 16 vCPUs (AMD EPYC, Intel Xeon)."]}